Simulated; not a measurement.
{"formula": "La4Co3RuSi4", "space_group": "P-4m2", "property": "Mössbauer parameters", "of": {"nucleus": "99Ru"}, "method": {"name": "r²SCAN", "program": "dft", "known_error": "In our tests its isomer shifts missed 11 measured ones by 0.06 mm/s on average, of a range of 1.9."}, "notes": ["The parameters are for atoms at rest. Velocities are for the γ ray of 89.4 keV. The coupling is eQVzz, for the excited level's tabulated quadrupole moment Q of +231 mb (Stone, IAEA, INDC(NDS)-0833, 2021).", "The hyperfine field rests on the calculated magnetic order, leaves out its orbital and dipolar parts, which can be as large, and isn't given as a value. In our tests on two oxides, with parallel spins, it was 0.9 and 2.9 times the measured one.", "The isomer shift is against Ru metal, from the density at the nucleus by a straight line that is fitted to the measured shifts of 11 sites. Four of those are complex ions, which we calculated in salts of our own choice. We haven't compared this nucleus's calculated couplings with measured ones.", "The gradients are those of the magnetic state, whose order, uneven filling of the orbitals or slight distortion can give a site a gradient or an asymmetry that the structure's symmetry forbids.", "The remaining notes are on the crystal's structure and ground state.", "r²SCAN puts the magnetic metals Cr, Fe and Co too low in energy beside many of their compounds, so one that has been made can seem unstable, most of all where that element is among its competing phases.", "r²SCAN can give a metal moments that are too large, or that the real one lacks, and can choose the wrong order."], "caution": "The crystal's structure or ground state is in some doubt; see the notes after the results.", "values": {"sites": {"Ru": {"isomer_shift_mm_per_s": -0.14, "quadrupole_coupling_mm_per_s": 0.1, "Vzz_1e21_V_per_m2": 1.28, "asymmetry": 0.75, "Vzz_axis": "at right angles to c", "contact_hyperfine_field_T": null}}}, "structure": {"cell": {"a": 4.077, "c": 14.815}, "sites": [["La", "2g", 0, 0.5, 0.1511], ["La", "2g", 0, 0.5, 0.6561], ["Co", "1a", 0, 0, 0], ["Co", "1b", 0.5, 0.5, 0], ["Co", "1c", 0.5, 0.5, 0.5], ["Ru", "1d", 0, 0, 0.5], ["Si", "2g", 0, 0.5, 0.4189], ["Si", "2g", 0, 0.5, 0.9224]], "relaxed_in": "r²SCAN", "starting_structure": "a calculated one, made by putting other elements into a structure from the Materials Project or the Crystallography Open Database and relaxing it with the learned potential PET-OMat"}, "ground_state": {"method": "r²SCAN", "program": "dft", "energy_above_hull_meV_per_atom": 6, "magnetic_order": "antiferromagnetic", "kind_of_order_is_decided_in_this_method": false}, "notes_on_the_results": {"notes": ["At Ru the calculation gives a contact hyperfine field of size 0.1 T.", "By Löwdin's projections, Ru's d orbitals hold 7.48 electrons, and dxy + dx²−y² − (dxz + dyz)/2 − dz² is +0.09, with z along the axis of Vzz. These counts move charge from anions to cations, so they compare only between sites with like neighbours, and to about 0.03 electron. A positive imbalance makes Vzz more positive, but uneven p orbitals, which aren't counted, often outweigh it.", "The remaining notes are on the crystal's structure and ground state.", "The magnetic order is undecided, since the lowest states are too close to rank with confidence.", "In its magnetic order, a distortion strains the crystal by up to 0.4%, which is averaged out in the structure that is given."]}, "run_times": {"this_property": ["r²SCAN single point with electric field gradients, 2 runs (24 atoms, spin-polarised): 2.8 min (196 k-points) and 8.1 min (384 k-points) on 16 vCPUs (AMD EPYC).", "r²SCAN single point (24 atoms, 196 k-points, spin-polarised): 5.2 min on 16 vCPUs (AMD EPYC).", "Together these used 4.3 vCPU-hours."]}}